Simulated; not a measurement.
{"formula": "BaSr3Ti4O12", "space_group": "I4mm", "property": "vacancy", "of": {"defect": "Sr vacancy", "site": ["Sr", "4b", 0, 0.5, 0.4962], "charge": 0}, "method": {"name": "r²SCAN supercell, relaxed in a fixed cell", "program": "dft", "known_error": "In 25 pure metals the vacancy's energy was 0.3 eV from the measured one on average and up to 1.1 eV off, and five vacancies other than O's in compounds with a gap were 0.2 to 1.1 eV too low; no alloy or metallic compound was checked, and of magnetic compounds only two oxides, whose O vacancies were 0.3 and 0.9 eV too high."}, "notes": ["It is in a supercell of 80 atoms that repeats every 11.1 Å.", "In the compound the chemical potential of Sr is at most its element's, and wherever it is lower, the vacancy costs less by as much.", "Only the neutral defect was calculated, though in a crystal with a gap a charged one may cost less.", "An element's sites are numbered in the order in which the structure lists them.", "The remaining notes are on the crystal's structure and ground state.", "The gap in r²SCAN is typically 20 to 30% too narrow, by our tests."], "caution": "Some of these results are doubtful; see the notes after them.", "structure": {"cell": {"a": 7.844, "c": 7.927}, "sites": [["Ba", "2a", 0, 0, 0.0004], ["Sr", "2a", 0, 0, 0.4955], ["Sr", "4b", 0, 0.5, 0.4962], ["Ti", "8c", 0.2497, 0.2497, 0.744], ["O", "8c", 0.2472, 0.2472, 0.5089], ["O", "8d", 0.2512, 0, 0.2589], ["O", "8d", 0.2527, 0, 0.7565]], "relaxed_in": "r²SCAN", "starting_structure": "an ordered model of a disordered alloy, made by putting other elements into a structure from the Materials Project or the Crystallography Open Database and relaxing it with the learned potential PET-OMat"}, "values": {"formation_energy_with_its_atom_put_in_its_element_eV": 9.4, "the_same_with_no_atom_moved_eV": 10.45, "element_as": "fcc Sr (space group Fm-3m, ferromagnetic in r²SCAN, unlike the real metal; the moments lower that metal by about 8 meV per Sr atom)", "change_of_net_moment_muB": 0.0}, "ground_state": {"method": "r²SCAN", "program": "dft", "energy_above_hull_meV_per_atom": 5, "magnetic_order": "none"}, "notes_on_the_results": {"notes": ["Of the sites that DFT relaxed, the cheapest is Sr2.", "Relaxing moves the nearest atoms: 12 O by 0.07 Å outwards on average.", "The crystal's gap in r²SCAN is 2.26 eV, and the vacancy leaves 2.0 holes in the valence band or near it. Electrons or holes crowd the band of so small a cell, and an estimate of that, 0.25 eV, has been taken off the energy. Even so, the vacancy's energy can lie 0.5 eV from a lone one's.", "Many real oxides, nitrides and halides trap a hole on one or two anions beside a cation's vacancy, and a functional without exact exchange tends to spread it. So such a vacancy's empty levels may lie much deeper in the gap, and nothing here shows that it is a shallow acceptor.", "A learned potential (PET-OMat) gave DFT its first guesses, and found no other low minimum by pushing the atoms around this vacancy. Eight further starting structures for DFT had a new bond between two of the vacancy's anions. Those gave no clearly lower form. Also relaxed: Sr1 from its first guess, 0.01 eV higher (its largest move is O's 0.10 Å); Sr2 from a starting structure with bonded anions, 0.48 eV higher (its largest move is O's 1.33 Å and its shortest new contact is O–O at 1.47 Å); Sr1 from a starting structure with bonded anions, 0.52 eV higher (its largest move is O's 1.35 Å and its shortest new contact is O–O at 1.47 Å); Sr2 from a starting structure with bonded anions, 0.54 eV higher; Sr2 from a starting structure with bonded anions, 0.59 eV higher; Sr1 from a starting structure with bonded anions, 0.61 eV higher; Sr2 from a starting structure with bonded anions, 0.64 eV higher; Sr1 from a starting structure with bonded anions, 0.81 eV higher."]}, "run_times": {"this_property": ["The learned potential PET-OMat, relaxations of a supercell with a vacancy (79 atoms, 2 defect positions): 3.1 min on 16 vCPUs (AMD EPYC).", "r²SCAN relaxation in a fixed cell, 11 runs (2×2×2 k-mesh): from 20 s (79 atoms, 5 steps) to 72 s (79 atoms, 12 steps) on 16 vCPUs (AMD EPYC), summing to 9.5 min.", "r²SCAN single point, 22 runs (79 atoms): from 23 s (16 k-points) to 68 s (2×2×2 k-mesh, spin-polarised) on 16 vCPUs (AMD EPYC), summing to 16 min.", "r²SCAN single point, 4 runs: from 15 s (20 atoms, 4×4×4 k-mesh) to 55 s (79 atoms, 2×2×2 k-mesh) on 4 vCPUs (AMD EPYC), summing to 2.2 min.", "Together these used 7.9 vCPU-hours.", "Its runs, timed or not, include those on the perfect crystal, but not any shared ones behind its element's energy."]}}